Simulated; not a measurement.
{"formula": "KBiMn2Cl8", "space_group": "P-1", "property": "orbital make-up of the electronic states", "method": {"name": "r²SCAN+U+rVV10 (U = 1.7 eV on Mn), with Löwdin's projections of the states", "program": "our DFT code", "known_error": "In our tests on eleven compounds of Cr to Ni, VASP's U, which acts on other orbitals than our DFT code's, gave the d states 1 to 9 points more of the valence edge, in one made the lowest empty state another band's, and moved the d states' centre up by up to 0.4 eV and the anion's p down by up to 0.6 in the five where those were compared, while another choice of orbitals often changes a share by 10 to 60% of itself."}, "notes": ["Our DFT code projects the states on free atoms' orbitals, made orthogonal by Löwdin's method, and our own script averages over energy, so counts and shares are approximate.", "A shell's centre is the mean energy of the middle 80% of its filled states, over all its element's atoms, and its marks are the means around their 10% and 90% points. Its count includes its share of the bonds, so a formally empty shell has one too.", "Energies are from the valence-band top, and states are counted down to −12 eV, or −17 for K 3p, Bi 6s, Bi 6p and Cl 3p. A shell may have gaps between its marks, so its centre is a mean and needn't be a level. Weight in a distant band can pull a mark far out, and the centre too.", "The U lowers the filled states of the shell that it acts on and raises the empty ones, so these figures depend on its size.", "The shares of the highest filled and the lowest empty state are means over any states that are degenerate with them. Those within 0.3 eV can differ, since a flatter band nearby can outweigh that state.", "The rest of the states lies in shells that aren't named, such as most elements' outer s, or in no orbital, as between the atoms. Most metals' empty p shells aren't projected on, so their neighbours' counts and shares take in part of that weight.", "These states are calculated without spin–orbit coupling, which would split Bi 6p.", "The remaining notes are on the crystal's structure and ground state.", "In our tests on five chlorides and bromides, the gap in r²SCAN with a U was up to 1.5 eV too narrow.", "With spin–orbit coupling a gap in r²SCAN+U+rVV10 is usually too narrow, so it needn't be nearer the real one than the gap without.", "r²SCAN+U+rVV10 can choose the wrong magnetic order, or give one to a crystal that really has none."], "structure": {"cell": {"a": 6.192, "b": 6.324, "c": 8.452, "alpha": 83.56, "beta": 81.89, "gamma": 85.38}, "sites": [["K", "1a", 0, 0, 0], ["Bi", "1b", 0, 0, 0.5], ["Mn", "2i", 0.459, 0.4776, 0.2243], ["Cl", "2i", 0.2399, 0.7954, 0.7213], ["Cl", "2i", 0.2535, 0.3373, 0.4848], ["Cl", "2i", 0.2921, 0.8435, 0.2599], ["Cl", "2i", 0.2791, 0.3684, 0.0111]], "relaxed_in": "r²SCAN+U+rVV10 (U = 1.7 eV on Mn)", "starting_structure": "a calculated one from the Alexandria database"}, "values": {"filled_shells": {"K 3p": {"electrons_per_atom": 6.0, "centre_eV": -11.74, "lower_mark_eV": -11.8, "upper_mark_eV": -11.7}, "Bi 6s": {"electrons_per_atom": 2.0, "centre_eV": -9.35, "lower_mark_eV": -13.2, "upper_mark_eV": -2.0}, "Bi 6p": {"electrons_per_atom": 1.8, "centre_eV": null, "lower_mark_eV": null, "upper_mark_eV": -2.3}, "Mn 3d": {"electrons_per_atom": 5.2, "centre_eV": -2.86, "lower_mark_eV": -4.1, "upper_mark_eV": -0.8}, "Cl 3p": {"electrons_per_atom": 5.6, "centre_eV": -2.14, "lower_mark_eV": -3.9, "upper_mark_eV": -0.9}}, "shares_within_0.3_eV_of_the_valence_band_top_percent": {"Cl 3p": 66, "Mn 3d": 29, "Bi 6s": 2, "Bi 6p": 1, "the rest": 2}, "shares_within_0.3_eV_of_the_conduction_band_bottom_percent": {"Bi 6p": 54, "Cl 3p": 16, "Mn 3d": 12, "the rest": 18}, "shares_of_the_highest_filled_state_percent": {"Cl 3p": 66, "Mn 3d": 27, "Bi 6s": 5, "the rest": 1}, "shares_of_the_lowest_empty_state_percent": {"Bi 6p": 55, "Cl 3p": 15, "Mn 3d": 7, "the rest": 23}}, "ground_state": {"method": "r²SCAN+U+rVV10", "program": "our DFT code", "energy_above_hull_meV_per_atom": 74, "magnetic_order": "antiferromagnetic"}, "notes_on_the_results": {"notes": ["Part of Bi 6p lies far down, among the s bands, which pull its lower mark down to −14.5 eV, and can pull its centre too, which comes out at −5.16 eV, so neither is given as a value.", "The highest energy at which K 3p holds most of the states is −11.67 eV, and the next band begins 1.75 eV above that."]}, "run_times": {"this_property": ["Our DFT code, r²SCAN+U+rVV10 single point with density of states (24 atoms, 36 k-points, 315-point k-mesh for the density of states, spin-polarised): 3.2 min on 16 vCPUs (Intel Xeon)."]}}